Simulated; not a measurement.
{"formula": "KSbF4", "space_group": "Pmmn", "property": "infrared spectrum", "method": {"name": "r²SCAN, from the harmonic vibrations at Γ and the Born charges", "program": "dft", "known_error": "In our tests of r²SCAN on 200 measured infrared and Raman lines of 41 crystals, half of the frequencies were within 1.6% and nine in ten within 7%, soft ones worst, but no intensity was compared with a measurement."}, "notes": ["By symmetry, the optical modes are 19Ag + 14B1g + 16B2g + 17B3g, seen in Raman spectra alone; 21B1u + 19B2u + 18B3u, seen in infrared spectra alone; and 17Au, seen in neither.", "Only a few kinds of bond are examined in naming a mode's motion, so it may also stretch others.", "The lines are at their harmonic, transverse frequencies. Stability away from Γ wasn't calculated. Intensities are areas, averaged over directions and for a mole of the formula as it's written. A relative one has the largest as 100, and is null where symmetry forbids the line. Brackets give the direction of the field that is absorbed. Only the main shares of the kinetic energy are given.", "The values leave out spin–orbit coupling.", "The remaining notes are on the crystal's structure and ground state.", "The gap of a halide in r²SCAN is typically 25 to 35% too narrow, by our tests."], "caution": "Some of these results are doubtful; see the notes after them.", "structure": {"origin_choice": 2, "cell": {"a": 11.538, "b": 16.164, "c": 4.542}, "sites": [["K", "4c", 0, 0, 0], ["K", "4e", 0.25, 0.1332, 0.3908], ["Sb", "4e", 0.25, 0.5958, 0.5718], ["Sb", "4f", 0.4998, 0.25, 0.9452], ["F", "4e", 0.25, 0.5398, 0.9524], ["F", "4f", 0.0787, 0.25, 0.3297], ["F", "8g", 0.0959, 0.651, 0.8104], ["F", "8g", 0.117, 0.1587, 0.8793], ["F", "8g", 0.1319, 0.5082, 0.482]], "relaxed_in": "r²SCAN", "starting_structure": "a measured one from the Crystallography Open Database"}, "values": {"infrared_active_lines": 58, "strongest_line_cm-1": 241, "its_intensity_km_per_mol": 151, "total_intensity_km_per_mol": 1685, "highest_polar_longitudinal_frequency_cm-1": 569, "lines": [{"frequency_cm-1": 27, "symmetry": "Ag", "relative_intensity": null, "raman_active": true, "kinetic_energy": "Sb 53%, F 33%", "motion": "shifts Sb₄F₁₆ groups"}, {"frequency_cm-1": 30, "symmetry": "B2u (∥ b)", "relative_intensity": 0, "raman_active": false, "kinetic_energy": "Sb 44%, F 37%, K 19%", "motion": "turns Sb₄F₁₆ groups"}, {"frequency_cm-1": 33, "symmetry": "Au", "relative_intensity": null, "raman_active": false, "kinetic_energy": "F 50%, Sb 38%"}, {"frequency_cm-1": 36, "symmetry": "B2g", "relative_intensity": null, "raman_active": true, "kinetic_energy": "Sb 56%, F 35%", "motion": "shifts Sb₄F₁₆ groups"}, {"frequency_cm-1": 41, "symmetry": "Ag", "relative_intensity": null, "raman_active": true, "kinetic_energy": "Sb 53%, F 42%", "motion": "bends Sb₄F₁₆ groups"}, {"frequency_cm-1": 47, "symmetry": "B1g", "relative_intensity": null, "raman_active": true, "kinetic_energy": "F 67%, Sb 33%", "motion": "turns Sb₄F₁₆ groups"}, {"frequency_cm-1": 48, "symmetry": "B1u (∥ c)", "relative_intensity": 0, "raman_active": false, "kinetic_energy": "Sb 45%, F 37%, K 18%", "motion": "bends Sb₄F₁₆ groups"}, {"frequency_cm-1": 49, "symmetry": "Au", "relative_intensity": null, "raman_active": false, "kinetic_energy": "Sb 43%, F 34%, K 23%"}, {"frequency_cm-1": 52, "symmetry": "B3u (∥ a)", "relative_intensity": 0, "raman_active": false, "kinetic_energy": "Sb 57%, F 40%", "motion": "turns Sb₄F₁₆ groups"}, {"frequency_cm-1": 54, "symmetry": "B3g", "relative_intensity": null, "raman_active": true, "kinetic_energy": "Sb 53%, F 40%", "motion": "turns Sb₄F₁₆ groups"}, {"frequency_cm-1": 55, "symmetry": "B1u (∥ c)", "relative_intensity": 0, "raman_active": false, "kinetic_energy": "F 57%, Sb 28%", "motion": "bends Sb₄F₁₆ groups"}, {"frequency_cm-1": 59, "symmetry": "B2g", "relative_intensity": null, "raman_active": true, "kinetic_energy": "Sb 64%, F 35%", "motion": "turns Sb₄F₁₆ groups"}, {"frequency_cm-1": 61, "symmetry": "B1g", "relative_intensity": null, "raman_active": true, "kinetic_energy": "F 49%, Sb 40%", "motion": "bends Sb₄F₁₆ groups"}, {"frequency_cm-1": 61, "symmetry": "B3g", "relative_intensity": null, "raman_active": true, "kinetic_energy": "Sb 67%, F 29%", "motion": "shifts Sb₄F₁₆ groups"}, {"frequency_cm-1": 65, "symmetry": "Ag", "relative_intensity": null, "raman_active": true, "kinetic_energy": "Sb 56%, F 37%", "motion": "bends Sb₄F₁₆ groups"}, {"frequency_cm-1": 65, "symmetry": "B3u (∥ a)", "relative_intensity": 1, "raman_active": false, "kinetic_energy": "K 51%, F 35%"}, {"frequency_cm-1": 69, "symmetry": "B3g", "relative_intensity": null, "raman_active": true, "kinetic_energy": "F 61%, K 31%"}, {"frequency_cm-1": 71, "symmetry": "B1u (∥ c)", "relative_intensity": 0, "raman_active": false, "kinetic_energy": "F 41%, Sb 41%, K 18%", "motion": "bends Sb₄F₁₆ groups"}, {"frequency_cm-1": 72, "symmetry": "B2u (∥ b)", "relative_intensity": 17, "raman_active": false, "kinetic_energy": "F 70%, Sb 21%", "motion": "bends Sb₄F₁₆ groups"}, {"frequency_cm-1": 77, "symmetry": "Au", "relative_intensity": null, "raman_active": false, "kinetic_energy": "K 50%, F 38%"}, {"frequency_cm-1": 78, "symmetry": "B2u (∥ b)", "relative_intensity": 3, "raman_active": false, "kinetic_energy": "K 65%, F 32%"}, {"frequency_cm-1": 81, "symmetry": "B3u (∥ a)", "relative_intensity": 0, "raman_active": false, "kinetic_energy": "F 70%, Sb 23%", "motion": "bends Sb₄F₁₆ groups"}, {"frequency_cm-1": 81, "symmetry": "B3g", "relative_intensity": null, "raman_active": true, "kinetic_energy": "F 50%, Sb 45%", "motion": "bends Sb₄F₁₆ groups"}, {"frequency_cm-1": 82, "symmetry": "Au", "relative_intensity": null, "raman_active": false, "kinetic_energy": "F 71%, K 24%", "motion": "bends Sb₄F₁₆ groups"}, {"frequency_cm-1": 83, "symmetry": "Ag", "relative_intensity": null, "raman_active": true, "kinetic_energy": "F 71%, K 20%", "motion": "bends Sb₄F₁₆ groups"}, {"frequency_cm-1": 83, "symmetry": "B2g", "relative_intensity": null, "raman_active": true, "kinetic_energy": "F 80%, Sb 16%", "motion": "bends Sb₄F₁₆ groups"}, {"frequency_cm-1": 84, "symmetry": "B1u (∥ c)", "relative_intensity": 3, "raman_active": false, "kinetic_energy": "K 73%, Sb 17%"}, {"frequency_cm-1": 85, "symmetry": "B2u (∥ b)", "relative_intensity": 0, "raman_active": false, "kinetic_energy": "K 53%, F 39%"}, {"frequency_cm-1": 89, "symmetry": "B1g", "relative_intensity": null, "raman_active": true, "kinetic_energy": "F 84%", "motion": "bends Sb₄F₁₆ groups"}, {"frequency_cm-1": 90, "symmetry": "B3g", "relative_intensity": null, "raman_active": true, "kinetic_energy": "K 61%, F 28%"}, {"frequency_cm-1": 93, "symmetry": "Au", "relative_intensity": null, "raman_active": false, "kinetic_energy": "F 54%, K 32%", "motion": "bends Sb₄F₁₆ groups"}, {"frequency_cm-1": 94, "symmetry": "B3u (∥ a)", "relative_intensity": 12, "raman_active": false, "kinetic_energy": "K 57%, F 26%, Sb 17%"}, {"frequency_cm-1": 95, "symmetry": "B2u (∥ b)", "relative_intensity": 0, "raman_active": false, "kinetic_energy": "K 49%, F 35%, Sb 16%"}, {"frequency_cm-1": 96, "symmetry": "B2g", "relative_intensity": null, "raman_active": true, "kinetic_energy": "F 74%, Sb 26%", "motion": "bends Sb₄F₁₆ groups"}, {"frequency_cm-1": 99, "symmetry": "B1u (∥ c)", "relative_intensity": 0, "raman_active": false, "kinetic_energy": "K 39%, Sb 37%, F 24%"}, {"frequency_cm-1": 100, "symmetry": "Ag", "relative_intensity": null, "raman_active": true, "kinetic_energy": "K 37%, F 34%, Sb 29%"}, {"frequency_cm-1": 101, "symmetry": "B1g", "relative_intensity": null, "raman_active": true, "kinetic_energy": "F 58%, Sb 37%", "motion": "bends Sb₄F₁₆ groups"}, {"frequency_cm-1": 103, "symmetry": "B2u (∥ b)", "relative_intensity": 4, "raman_active": false, "kinetic_energy": "F 40%, K 31%, Sb 29%"}, {"frequency_cm-1": 105, "symmetry": "Au", "relative_intensity": null, "raman_active": false, "kinetic_energy": "K 64%, F 36%"}, {"frequency_cm-1": 106, "symmetry": "B3u (∥ a)", "relative_intensity": 13, "raman_active": false, "kinetic_energy": "F 48%, K 48%"}, {"frequency_cm-1": 109, "symmetry": "B2g", "relative_intensity": null, "raman_active": true, "kinetic_energy": "F 56%, K 34%"}, {"frequency_cm-1": 110, "symmetry": "B3g", "relative_intensity": null, "raman_active": true, "kinetic_energy": "F 88%", "motion": "bends Sb₄F₁₆ groups"}, {"frequency_cm-1": 110, "symmetry": "B1u (∥ c)", "relative_intensity": 5, "raman_active": false, "kinetic_energy": "F 45%, K 39%, Sb 16%", "motion": "bends Sb₄F₁₆ groups"}, {"frequency_cm-1": 121, "symmetry": "B1u (∥ c)", "relative_intensity": 11, "raman_active": false, "kinetic_energy": "F 47%, K 46%"}, {"frequency_cm-1": 121, "symmetry": "Ag", "relative_intensity": null, "raman_active": true, "kinetic_energy": "Sb 50%, F 44%", "motion": "bends Sb₄F₁₆ groups"}, {"frequency_cm-1": 123, "symmetry": "B3u (∥ a)", "relative_intensity": 10, "raman_active": false, "kinetic_energy": "F 56%, K 42%"}, {"frequency_cm-1": 128, "symmetry": "Au", "relative_intensity": null, "raman_active": false, "kinetic_energy": "K 64%, F 35%"}, {"frequency_cm-1": 128, "symmetry": "B2u (∥ b)", "relative_intensity": 4, "raman_active": false, "kinetic_energy": "K 79%, F 16%"}, {"frequency_cm-1": 129, "symmetry": "B1g", "relative_intensity": null, "raman_active": true, "kinetic_energy": "K 64%, F 27%"}, {"frequency_cm-1": 129, "symmetry": "Ag", "relative_intensity": null, "raman_active": true, "kinetic_energy": "F 66%, K 26%"}, {"frequency_cm-1": 133, "symmetry": "Au", "relative_intensity": null, "raman_active": false, "kinetic_energy": "K 60%, F 38%"}, {"frequency_cm-1": 135, "symmetry": "B3u (∥ a)", "relative_intensity": 55, "raman_active": false, "kinetic_energy": "K 71%, F 26%"}, {"frequency_cm-1": 140, "symmetry": "B1u (∥ c)", "relative_intensity": 1, "raman_active": false, "kinetic_energy": "K 82%"}, {"frequency_cm-1": 140, "symmetry": "B2u (∥ b)", "relative_intensity": 2, "raman_active": false, "kinetic_energy": "K 65%, F 22%"}, {"frequency_cm-1": 142, "symmetry": "B3g", "relative_intensity": null, "raman_active": true, "kinetic_energy": "K 63%, F 33%"}, {"frequency_cm-1": 143, "symmetry": "Ag", "relative_intensity": null, "raman_active": true, "kinetic_energy": "K 51%, F 40%"}, {"frequency_cm-1": 143, "symmetry": "B2g", "relative_intensity": null, "raman_active": true, "kinetic_energy": "K 41%, F 38%, Sb 21%"}, {"frequency_cm-1": 145, "symmetry": "B2u (∥ b)", "relative_intensity": 60, "raman_active": false, "kinetic_energy": "K 73%, F 25%"}, {"frequency_cm-1": 145, "symmetry": "B1u (∥ c)", "relative_intensity": 2, "raman_active": false, "kinetic_energy": "K 56%, F 33%"}, {"frequency_cm-1": 147, "symmetry": "B3u (∥ a)", "relative_intensity": 0, "raman_active": false, "kinetic_energy": "K 64%, F 23%"}, {"frequency_cm-1": 152, "symmetry": "B1g", "relative_intensity": null, "raman_active": true, "kinetic_energy": "F 96%", "motion": "bends Sb₄F₁₆ groups"}, {"frequency_cm-1": 159, "symmetry": "B1g", "relative_intensity": null, "raman_active": true, "kinetic_energy": "F 78%, Sb 21%"}, {"frequency_cm-1": 162, "symmetry": "Au", "relative_intensity": null, "raman_active": false, "kinetic_energy": "F 66%, K 26%"}, {"frequency_cm-1": 163, "symmetry": "B1u (∥ c)", "relative_intensity": 0, "raman_active": false, "kinetic_energy": "F 48%, K 31%, Sb 21%", "motion": "bends Sb₄F₁₆ groups"}, {"frequency_cm-1": 169, "symmetry": "B3u (∥ a)", "relative_intensity": 3, "raman_active": false, "kinetic_energy": "F 83%", "motion": "bends Sb₄F₁₆ groups"}, {"frequency_cm-1": 169, "symmetry": "B2g", "relative_intensity": null, "raman_active": true, "kinetic_energy": "F 91%", "motion": "bends Sb₄F₁₆ groups"}, {"frequency_cm-1": 171, "symmetry": "B3g", "relative_intensity": null, "raman_active": true, "kinetic_energy": "F 87%", "motion": "bends Sb₄F₁₆ groups"}, {"frequency_cm-1": 171, "symmetry": "Au", "relative_intensity": null, "raman_active": false, "kinetic_energy": "F 51%, K 30%, Sb 19%"}, {"frequency_cm-1": 172, "symmetry": "B2u (∥ b)", "relative_intensity": 0, "raman_active": false, "kinetic_energy": "F 78%", "motion": "bends Sb₄F₁₆ groups"}, {"frequency_cm-1": 177, "symmetry": "B1g", "relative_intensity": null, "raman_active": true, "kinetic_energy": "F 93%", "motion": "bends Sb₄F₁₆ groups"}, {"frequency_cm-1": 177, "symmetry": "Au", "relative_intensity": null, "raman_active": false, "kinetic_energy": "F 93%", "motion": "bends Sb₄F₁₆ groups"}, {"frequency_cm-1": 180, "symmetry": "Ag", "relative_intensity": null, "raman_active": true, "kinetic_energy": "F 56%, K 28%, Sb 16%", "motion": "bends Sb₄F₁₆ groups"}, {"frequency_cm-1": 183, "symmetry": "B2u (∥ b)", "relative_intensity": 3, "raman_active": false, "kinetic_energy": "F 79%"}, {"frequency_cm-1": 184, "symmetry": "B3g", "relative_intensity": null, "raman_active": true, "kinetic_energy": "F 75%, Sb 17%"}, {"frequency_cm-1": 184, "symmetry": "B1u (∥ c)", "relative_intensity": 0, "raman_active": false, "kinetic_energy": "F 43%, K 42%"}, {"frequency_cm-1": 185, "symmetry": "B2g", "relative_intensity": null, "raman_active": true, "kinetic_energy": "F 91%", "motion": "bends Sb₄F₁₆ groups"}, {"frequency_cm-1": 187, "symmetry": "B3u (∥ a)", "relative_intensity": 15, "raman_active": false, "kinetic_energy": "F 78%", "motion": "bends Sb₄F₁₆ groups"}, {"frequency_cm-1": 205, "symmetry": "B2g", "relative_intensity": null, "raman_active": true, "kinetic_energy": "F 94%", "motion": "bends Sb₄F₁₆ groups"}, {"frequency_cm-1": 205, "symmetry": "B1g", "relative_intensity": null, "raman_active": true, "kinetic_energy": "F 100%", "motion": "bends Sb₄F₁₆ groups"}, {"frequency_cm-1": 207, "symmetry": "Au", "relative_intensity": null, "raman_active": false, "kinetic_energy": "F 92%", "motion": "bends Sb₄F₁₆ groups"}, {"frequency_cm-1": 210, "symmetry": "B3u (∥ a)", "relative_intensity": 5, "raman_active": false, "kinetic_energy": "F 87%", "motion": "bends Sb₄F₁₆ groups"}, {"frequency_cm-1": 212, "symmetry": "B2u (∥ b)", "relative_intensity": 3, "raman_active": false, "kinetic_energy": "F 82%, Sb 16%", "motion": "bends Sb₄F₁₆ groups"}, {"frequency_cm-1": 213, "symmetry": "B3g", "relative_intensity": null, "raman_active": true, "kinetic_energy": "F 81%, Sb 17%", "motion": "bends Sb₄F₁₆ groups"}, {"frequency_cm-1": 214, "symmetry": "Ag", "relative_intensity": null, "raman_active": true, "kinetic_energy": "F 90%", "motion": "bends Sb₄F₁₆ groups"}, {"frequency_cm-1": 214, "symmetry": "Au", "relative_intensity": null, "raman_active": false, "kinetic_energy": "F 84%"}, {"frequency_cm-1": 216, "symmetry": "B1g", "relative_intensity": null, "raman_active": true, "kinetic_energy": "F 87%", "motion": "bends Sb₄F₁₆ groups"}, {"frequency_cm-1": 220, "symmetry": "B1u (∥ c)", "relative_intensity": 0, "raman_active": false, "kinetic_energy": "F 78%", "motion": "bends Sb₄F₁₆ groups"}, {"frequency_cm-1": 224, "symmetry": "B3u (∥ a)", "relative_intensity": 75, "raman_active": false, "kinetic_energy": "F 74%, Sb 25%", "motion": "bends Sb₄F₁₆ groups"}, {"frequency_cm-1": 224, "symmetry": "Ag", "relative_intensity": null, "raman_active": true, "kinetic_energy": "F 76%, Sb 23%", "motion": "bends Sb₄F₁₆ groups"}, {"frequency_cm-1": 224, "symmetry": "B1u (∥ c)", "relative_intensity": 87, "raman_active": false, "kinetic_energy": "F 76%, Sb 22%", "motion": "bends Sb₄F₁₆ groups"}, {"frequency_cm-1": 225, "symmetry": "B2g", "relative_intensity": null, "raman_active": true, "kinetic_energy": "F 74%, Sb 26%", "motion": "bends Sb₄F₁₆ groups"}, {"frequency_cm-1": 241, "symmetry": "B3u (∥ a)", "relative_intensity": 100, "raman_active": false, "kinetic_energy": "F 67%, Sb 26%"}, {"frequency_cm-1": 245, "symmetry": "B2u (∥ b)", "relative_intensity": 64, "raman_active": false, "kinetic_energy": "F 84%", "motion": "bends Sb₄F₁₆ groups"}, {"frequency_cm-1": 250, "symmetry": "Ag", "relative_intensity": null, "raman_active": true, "kinetic_energy": "F 87%", "motion": "bends Sb₄F₁₆ groups"}, {"frequency_cm-1": 251, "symmetry": "B3g", "relative_intensity": null, "raman_active": true, "kinetic_energy": "F 92%", "motion": "bends Sb₄F₁₆ groups"}, {"frequency_cm-1": 254, "symmetry": "B1u (∥ c)", "relative_intensity": 0, "raman_active": false, "kinetic_energy": "F 91%", "motion": "bends Sb₄F₁₆ groups"}, {"frequency_cm-1": 256, "symmetry": "B2g", "relative_intensity": null, "raman_active": true, "kinetic_energy": "F 75%, Sb 18%", "motion": "bends Sb₄F₁₆ groups"}, {"frequency_cm-1": 264, "symmetry": "B2u (∥ b)", "relative_intensity": 96, "raman_active": false, "kinetic_energy": "F 75%, Sb 19%"}, {"frequency_cm-1": 281, "symmetry": "Ag", "relative_intensity": null, "raman_active": true, "kinetic_energy": "F 80%, Sb 17%", "motion": "bends Sb₄F₁₆ groups"}, {"frequency_cm-1": 287, "symmetry": "B3u (∥ a)", "relative_intensity": 0, "raman_active": false, "kinetic_energy": "F 86%", "motion": "bends Sb₄F₁₆ groups"}, {"frequency_cm-1": 288, "symmetry": "B3g", "relative_intensity": null, "raman_active": true, "kinetic_energy": "F 86%", "motion": "bends Sb₄F₁₆ groups"}, {"frequency_cm-1": 293, "symmetry": "Au", "relative_intensity": null, "raman_active": false, "kinetic_energy": "F 83%, Sb 16%", "motion": "bends Sb₄F₁₆ groups"}, {"frequency_cm-1": 296, "symmetry": "B2g", "relative_intensity": null, "raman_active": true, "kinetic_energy": "F 89%", "motion": "bends Sb₄F₁₆ groups"}, {"frequency_cm-1": 299, "symmetry": "B1g", "relative_intensity": null, "raman_active": true, "kinetic_energy": "F 88%", "motion": "bends Sb₄F₁₆ groups"}, {"frequency_cm-1": 300, "symmetry": "B1u (∥ c)", "relative_intensity": 2, "raman_active": false, "kinetic_energy": "F 90%", "motion": "bends Sb₄F₁₆ groups"}, {"frequency_cm-1": 301, "symmetry": "B2u (∥ b)", "relative_intensity": 2, "raman_active": false, "kinetic_energy": "F 90%", "motion": "bends Sb₄F₁₆ groups"}, {"frequency_cm-1": 303, "symmetry": "B3g", "relative_intensity": null, "raman_active": true, "kinetic_energy": "F 91%", "motion": "bends Sb₄F₁₆ groups"}, {"frequency_cm-1": 303, "symmetry": "Ag", "relative_intensity": null, "raman_active": true, "kinetic_energy": "F 92%", "motion": "bends Sb₄F₁₆ groups"}, {"frequency_cm-1": 311, "symmetry": "B1u (∥ c)", "relative_intensity": 0, "raman_active": false, "kinetic_energy": "F 89%", "motion": "bends Sb₄F₁₆ groups"}, {"frequency_cm-1": 313, "symmetry": "Au", "relative_intensity": null, "raman_active": false, "kinetic_energy": "F 98%", "motion": "bends Sb₄F₁₆ groups"}, {"frequency_cm-1": 315, "symmetry": "B1g", "relative_intensity": null, "raman_active": true, "kinetic_energy": "F 98%", "motion": "bends Sb₄F₁₆ groups"}, {"frequency_cm-1": 329, "symmetry": "B2u (∥ b)", "relative_intensity": 35, "raman_active": false, "kinetic_energy": "F 98%", "motion": "bends Sb₄F₁₆ groups"}, {"frequency_cm-1": 330, "symmetry": "B2g", "relative_intensity": null, "raman_active": true, "kinetic_energy": "F 97%"}, {"frequency_cm-1": 331, "symmetry": "B3u (∥ a)", "relative_intensity": 42, "raman_active": false, "kinetic_energy": "F 97%", "motion": "bends Sb₄F₁₆ groups"}, {"frequency_cm-1": 346, "symmetry": "Ag", "relative_intensity": null, "raman_active": true, "kinetic_energy": "F 95%", "motion": "stretches Sb–F"}, {"frequency_cm-1": 357, "symmetry": "B3g", "relative_intensity": null, "raman_active": true, "kinetic_energy": "F 97%", "motion": "stretches Sb–F"}, {"frequency_cm-1": 366, "symmetry": "B1u (∥ c)", "relative_intensity": 100, "raman_active": false, "kinetic_energy": "F 89%", "motion": "stretches Sb–F"}, {"frequency_cm-1": 432, "symmetry": "Au", "relative_intensity": null, "raman_active": false, "kinetic_energy": "F 86%", "motion": "stretches Sb–F antisymmetrically"}, {"frequency_cm-1": 432, "symmetry": "B1g", "relative_intensity": null, "raman_active": true, "kinetic_energy": "F 90%", "motion": "stretches Sb–F antisymmetrically"}, {"frequency_cm-1": 441, "symmetry": "B3u (∥ a)", "relative_intensity": 52, "raman_active": false, "kinetic_energy": "F 93%", "motion": "stretches Sb–F antisymmetrically"}, {"frequency_cm-1": 445, "symmetry": "Au", "relative_intensity": null, "raman_active": false, "kinetic_energy": "F 91%", "motion": "stretches Sb–F antisymmetrically"}, {"frequency_cm-1": 446, "symmetry": "B2g", "relative_intensity": null, "raman_active": true, "kinetic_energy": "F 95%", "motion": "stretches Sb–F antisymmetrically"}, {"frequency_cm-1": 448, "symmetry": "B3u (∥ a)", "relative_intensity": 3, "raman_active": false, "kinetic_energy": "F 92%", "motion": "stretches Sb–F antisymmetrically"}, {"frequency_cm-1": 453, "symmetry": "Ag", "relative_intensity": null, "raman_active": true, "kinetic_energy": "F 95%", "motion": "stretches Sb–F antisymmetrically"}, {"frequency_cm-1": 453, "symmetry": "B1u (∥ c)", "relative_intensity": 46, "raman_active": false, "kinetic_energy": "F 95%", "motion": "stretches Sb–F antisymmetrically"}, {"frequency_cm-1": 463, "symmetry": "B2u (∥ b)", "relative_intensity": 60, "raman_active": false, "kinetic_energy": "F 93%", "motion": "stretches Sb–F antisymmetrically"}, {"frequency_cm-1": 469, "symmetry": "B3g", "relative_intensity": null, "raman_active": true, "kinetic_energy": "F 91%", "motion": "stretches Sb–F antisymmetrically"}, {"frequency_cm-1": 471, "symmetry": "B2u (∥ b)", "relative_intensity": 6, "raman_active": false, "kinetic_energy": "F 88%", "motion": "stretches Sb–F antisymmetrically"}, {"frequency_cm-1": 475, "symmetry": "Ag", "relative_intensity": null, "raman_active": true, "kinetic_energy": "F 93%", "motion": "stretches Sb–F antisymmetrically"}, {"frequency_cm-1": 476, "symmetry": "B1u (∥ c)", "relative_intensity": 15, "raman_active": false, "kinetic_energy": "F 92%", "motion": "stretches Sb–F antisymmetrically"}, {"frequency_cm-1": 486, "symmetry": "B2g", "relative_intensity": null, "raman_active": true, "kinetic_energy": "F 87%", "motion": "stretches Sb–F antisymmetrically"}, {"frequency_cm-1": 488, "symmetry": "B1g", "relative_intensity": null, "raman_active": true, "kinetic_energy": "F 86%", "motion": "stretches Sb–F antisymmetrically"}, {"frequency_cm-1": 491, "symmetry": "B3g", "relative_intensity": null, "raman_active": true, "kinetic_energy": "F 85%", "motion": "stretches Sb–F antisymmetrically"}, {"frequency_cm-1": 521, "symmetry": "B3u (∥ a)", "relative_intensity": 27, "raman_active": false, "kinetic_energy": "F 86%", "motion": "stretches Sb–F"}, {"frequency_cm-1": 521, "symmetry": "B2g", "relative_intensity": null, "raman_active": true, "kinetic_energy": "F 86%", "motion": "stretches Sb–F"}, {"frequency_cm-1": 525, "symmetry": "Ag", "relative_intensity": null, "raman_active": true, "kinetic_energy": "F 87%", "motion": "stretches Sb–F"}, {"frequency_cm-1": 536, "symmetry": "B1u (∥ c)", "relative_intensity": 43, "raman_active": false, "kinetic_energy": "F 85%", "motion": "stretches Sb–F symmetrically"}, {"frequency_cm-1": 542, "symmetry": "B2u (∥ b)", "relative_intensity": 21, "raman_active": false, "kinetic_energy": "F 86%", "motion": "stretches Sb–F"}, {"frequency_cm-1": 547, "symmetry": "B3g", "relative_intensity": null, "raman_active": true, "kinetic_energy": "F 85%", "motion": "stretches Sb–F"}, {"frequency_cm-1": 557, "symmetry": "Ag", "relative_intensity": null, "raman_active": true, "kinetic_energy": "F 84%, Sb 16%", "motion": "stretches Sb–F symmetrically"}, {"frequency_cm-1": 560, "symmetry": "B1u (∥ c)", "relative_intensity": 7, "raman_active": false, "kinetic_energy": "F 84%, Sb 16%", "motion": "stretches Sb–F symmetrically"}]}, "ground_state": {"method": "r²SCAN", "program": "dft", "energy_above_hull_meV_per_atom": 0, "magnetic_order": "none"}, "notes_on_the_results": {"notes": ["The second strongest line, at 366 cm⁻¹, is 100% as strong as the strongest, so a small error could make them change places.", "The Born charges, as means over directions and each element's atoms, are 1.24 for K, 3.56 for Sb and −1.20 for F. A line's dipole needn't follow from the mean Born charges, since their principal values run from −2.92 to −0.57 for F."]}, "run_times": {"this_property": ["r²SCAN DFPT Γ-point phonons, permittivity and Born charges with their ground state (48 atoms, 12 k-points, further k-points of its own for the field's response): 10 s on one H100 GPU."]}}